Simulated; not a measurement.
{"material": "HfO2 with Al on 12.5% of the cation sites and compensating vacancies on 3.12% of the O sites, with the dopants clustered on neighbouring sites, stress-free", "series": ["HfO2 with 4 Al on cation sites and 2 anion vacancies, in a cell of 32 formula units, stress-free: the dopants' arrangement changes", "HfO2 with 4 X on cation sites and 2 anion vacancies, in a cell of 32 formula units, with the dopants clustered on neighbouring sites, stress-free: the element X changes"], "method": "Plane-wave PAW DFT in our DFT code, with static nuclei, in a neutral periodic cell of 32 formula units, Hf28Al4O62. Structures were searched with the learned potential PET-MAD, which also proposed the steps, and relaxed on r²SCAN+rVV10's forces at the k-point (¼, ¼, ¼). Values in r²SCAN, PBEsol and LDA are each relaxed again in that functional, on its own lattice, and HSE06's are single points on the r²SCAN+rVV10 structures. Energies, gaps and charges are taken on four k-points that include Γ, after a search for lower electronic states, which also tries spin in the main method, and in the others if the gap is narrow. A gap is between the last filled and the first empty level there, a defect's included. The smooth cutoff is centred at 570 eV, or 510 eV in HSE06. The cell's edges are free and its angles held, but for the monoclinic phase's own. The polar phase's long axis is a, its polar and spacer layers alternate along b, and its polar axis is c. Space groups are those of the pure oxides. Each phase was tested for a plateau by relaxing its atoms further, towards 0.001 eV/Å, and then its cell if they moved, and any fall of over 0.5 meV per formula unit was kept. Coordinations are Hoppe's effective ones, with their weighted bond lengths. PET-MAD tried each compensating vacancy or guest anion on each site in turn, separately in each stress-free phase. With several such vacancies that reaches only a few of their arrangements, so a phase's lowest one may lie several to tens of meV per formula unit under the one that is given. The search for the tetragonal phase leans against forms in which Hf and Zr lose their eighth bond, and of two searches for a sevenfold phase, one that keeps it whole is preferred to one that half collapses. Two cells' levels are lined up by the mean electrostatic potential at their O atoms. There is no vibrational, surface or interface energy.", "known_errors": ["The checks against measurements give mean differences, for r²SCAN+rVV10 unless another method is named. Our marks were set beforehand. A value's is in brackets, and changes between compositions or stresses have to be within 50% of their size, with 80% going the right way.", "The polar phase's lattice constants, against measured ones of HfO2 with Ce, Y or Zr and of ZrO2: 0.6% off on 16 values (mark 1%). This met our marks.", "The HSE06 gap, against a film of Hf0.5Zr0.5O2: 6% too high on 1 value (mark 10%). This met our marks.", "The tetragonal phase's energy over the monoclinic's at 0 K, against the heats of that change in hot HfO2 and ZrO2: 28% too high on 2 values (mark 30%); the change is 98% off. This missed our marks.", "Whether the dopants with which one lab found a high remanent polarisation (Y, La, Sr, Ba, Nd, Sm and Er) favour polar over monoclinic HfO2, at 6.25%, more than those with a low one (Al, Ga, In, Mg, Co and Ni): 42 of 42 pairs go the right way. This met our marks. The order within either group wasn't tested.", "Which way HfO2's phases move with more Y, Sr, Ba, Mg or Ce, against experiment: 5 of 6 go the right way. This met our marks. The wrong one is Mg's.", "Other dopants weren't checked, nor the effects of vacancies or strain.", "VASP's r²SCAN+rVV10 differs by 6% on 23 energies (of 36 meV per formula unit on average).", "In undoped crystals, on 33 energies (of 47 meV per formula unit on average), the differences from the RPA are 6% for r²SCAN+rVV10, 33% for r²SCAN, 13% for PBEsol, 35% for LDA and 50% for HSE06.", "A doped cell's stress-free phases are searched twice, the second time harder. So a lower form may remain.", "Another quasi-random arrangement of the dopants changed 84 energies between phases by 24% on average, and 28 meV per formula unit at most."], "doubts": ["Some of these results are doubtful; see the notes after them."], "energy_over_the_polar_phase_meV_per_formula_unit": {"monoclinic (P2₁/c)": {"r²SCAN+rVV10": -32.4, "r²SCAN": -44.7, "PBEsol": -48.5, "LDA": -41.1, "HSE06": -52.2, "methods_agree_on_the_sign": "yes"}, "antipolar orthorhombic (Pbca)": {"r²SCAN+rVV10": -15.1, "r²SCAN": -5.1, "PBEsol": -12.5, "LDA": -19.3, "HSE06": 1.0, "methods_agree_on_the_sign": "too close to tell"}, "tetragonal (P4₂/nmc)": {"r²SCAN+rVV10": 1.0, "r²SCAN": -1.7, "PBEsol": -0.7, "LDA": -3.2, "HSE06": -6.1, "methods_agree_on_the_sign": "too close to tell"}, "non-polar orthorhombic (Pbcn)": {"r²SCAN+rVV10": 36.7, "r²SCAN": 3.4, "PBEsol": 37.0, "HSE06": -14.5, "methods_agree_on_the_sign": "no among these, but there is no value in LDA"}}, "lowest_of_these": {"r²SCAN+rVV10": "monoclinic", "r²SCAN": "monoclinic", "PBEsol": "monoclinic", "LDA": "monoclinic", "HSE06": "monoclinic"}, "changes": {"from": "HfO2 with Al on 12.5% of the cation sites and compensating vacancies on 3.12% of the O sites, stress-free", "the polar phase's own energy, in meV per formula unit": {"r²SCAN+rVV10": -41.2, "r²SCAN": -38.0, "PBEsol": -36.9, "LDA": -39.9, "HSE06": -37.8, "methods_agree_on_the_sign": "yes"}, "the monoclinic (P2₁/c) phase's energy over the polar phase's, in meV per formula unit": {"r²SCAN+rVV10": 20.5, "r²SCAN": 14.3, "PBEsol": 15.7, "LDA": 18.7, "HSE06": 9.0, "methods_agree_on_the_sign": "yes", "note": "In the other case a lower cell wasn't counted."}, "the antipolar orthorhombic (Pbca) phase's energy over the polar phase's, in meV per formula unit": {"r²SCAN+rVV10": -11.4, "r²SCAN": -12.3, "PBEsol": -9.8, "LDA": -10.4, "HSE06": -11.9, "methods_agree_on_the_sign": "yes", "note": "In the other case a lower cell wasn't counted."}, "the tetragonal (P4₂/nmc) phase's energy over the polar phase's, in meV per formula unit": {"r²SCAN+rVV10": 48.4, "r²SCAN": 46.0, "PBEsol": 45.0, "LDA": 48.3, "HSE06": 46.5, "methods_agree_on_the_sign": "yes", "note": "In the other case the tetragonal cell has lost many of its eighth bonds, and a lower cell wasn't counted."}, "the non-polar orthorhombic (Pbcn) phase's energy over the polar phase's, in meV per formula unit": {"r²SCAN+rVV10": 19.7, "r²SCAN": 18.6, "PBEsol": 20.0, "HSE06": 19.7, "methods_agree_on_the_sign": "yes among these, but there is no value in LDA", "note": "In the other case a lower cell wasn't counted. Its record lists a further doubt on this."}, "the polar phase's gap, in eV": {"r²SCAN+rVV10": 0.03, "r²SCAN": 0.02, "PBEsol": 0.05, "LDA": 0.06, "HSE06": 0.04, "methods_agree_on_the_sign": "too close to tell", "note": "In the other case a lower cell wasn't counted."}, "the polar phase's last filled and first empty levels, in eV": {"HSE06": [0.03, 0.08]}}, "phases": {"polar orthorhombic (Pca2₁)": {"search": "PET-MAD relaxed 347 starts, of which 170 kept this phase, and r²SCAN+rVV10 refined 12.", "r²SCAN+rVV10": {"a_b_c_A": [5.229, 4.973, 5.023], "volume_per_cation_site_A3": 32.65, "by_element": {"Al": {"coordination": 4.9, "bond_A": 1.876, "bader_charge_e": 2.58}, "Hf": {"coordination": 6.5, "bond_A": 2.119, "bader_charge_e": 2.73}, "O": {"coordination": 3.2, "bond_A": 2.082, "bader_charge_e": -1.4}}, "mean_anion_shifts_from_fluorite_A": {"tetragonal_along_a": 0.385, "polar_along_c": 0.234, "antipolar_along_c": 0.307}, "rms_shift_from_the_pure_phase_A": 0.21}, "r²SCAN": {"a_b_c_A": [5.25, 4.984, 5.039]}, "PBEsol": {"a_b_c_A": [5.227, 4.975, 5.022]}, "LDA": {"a_b_c_A": [5.174, 4.936, 4.977]}, "gap_eV": {"r²SCAN+rVV10": 4.38, "r²SCAN": 4.45, "PBEsol": 3.92, "LDA": 3.87, "HSE06": 5.55}, "lowest_sites_found": [{"what": "anion vacancy", "bonded_sites": ["Al", "Al", "Al", "Al"], "nearest_dopant_A": 2.1, "nearest_vacancy_A": 2.5}, {"what": "anion vacancy", "bonded_sites": ["Al", "Al", "Hf", "Hf"], "nearest_dopant_A": 2.1, "nearest_vacancy_A": 2.5}]}, "monoclinic (P2₁/c)": {"search": "PET-MAD relaxed 171 starts, of which 168 kept this phase, and r²SCAN+rVV10 refined 17.", "r²SCAN+rVV10": {"a_b_c_A": [5.253, 5.072, 5.109], "angles_deg": [90.0, 90.0, 100.0], "volume_per_cation_site_A3": 33.51, "by_element": {"Al": {"coordination": 5.1, "bond_A": 1.907, "bader_charge_e": 2.59}, "Hf": {"coordination": 6.5, "bond_A": 2.115, "bader_charge_e": 2.71}, "O": {"coordination": 3.3, "bond_A": 2.087, "bader_charge_e": -1.39}}}, "r²SCAN": {"a_b_c_A": [5.271, 5.088, 5.118], "angles_deg": [90.0, 90.0, 100.1]}, "PBEsol": {"a_b_c_A": [5.249, 5.071, 5.117], "angles_deg": [90.0, 90.0, 100.2]}, "LDA": {"a_b_c_A": [5.195, 5.022, 5.08], "angles_deg": [90.0, 90.0, 100.1]}, "gap_eV": {"r²SCAN+rVV10": 4.26, "r²SCAN": 4.33, "PBEsol": 3.79, "LDA": 3.73, "HSE06": 5.41}, "last_filled_and_first_empty_levels'_shifts_from_the_polar_phase_eV": {"HSE06": [0.11, -0.03]}, "lowest_sites_found": [{"what": "anion vacancy", "bonded_sites": ["Al", "Al", "Al", "Al"], "nearest_dopant_A": 2.1, "nearest_vacancy_A": 2.9}, {"what": "anion vacancy", "bonded_sites": ["Al", "Hf", "Hf"], "nearest_dopant_A": 2.1, "nearest_vacancy_A": 2.9}]}, "antipolar orthorhombic (Pbca)": {"search": "PET-MAD relaxed 187 starts, of which 178 kept this phase, and r²SCAN+rVV10 refined 7.", "r²SCAN+rVV10": {"a_b_c_A": [5.186, 4.948, 4.983], "volume_per_cation_site_A3": 31.97, "by_element": {"Al": {"coordination": 5.2, "bond_A": 1.923, "bader_charge_e": 2.59}, "Hf": {"coordination": 6.7, "bond_A": 2.125, "bader_charge_e": 2.72}, "O": {"coordination": 3.3, "bond_A": 2.094, "bader_charge_e": -1.4}}}, "r²SCAN": {"a_b_c_A": [5.196, 4.964, 4.998]}, "PBEsol": {"a_b_c_A": [5.187, 4.95, 4.984]}, "LDA": {"a_b_c_A": [5.144, 4.907, 4.938]}, "gap_eV": {"r²SCAN+rVV10": 4.49, "r²SCAN": 4.54, "PBEsol": 3.96, "LDA": 3.93, "HSE06": 5.64}, "last_filled_and_first_empty_levels'_shifts_from_the_polar_phase_eV": {"HSE06": [-0.08, 0.01]}, "lowest_sites_found": [{"what": "anion vacancy", "bonded_sites": ["Al", "Al", "Al", "Al"], "nearest_dopant_A": 2.1, "nearest_vacancy_A": 2.6}, {"what": "anion vacancy", "bonded_sites": ["Al", "Al", "Hf", "Hf"], "nearest_dopant_A": 2.1, "nearest_vacancy_A": 2.6}]}, "tetragonal (P4₂/nmc)": {"search": "PET-MAD relaxed 227 starts, of which 196 kept this phase, and r²SCAN+rVV10 refined 13.", "r²SCAN+rVV10": {"a_b_c_A": [5.192, 5.014, 5.036], "volume_per_cation_site_A3": 32.78, "by_element": {"Al": {"coordination": 4.4, "bond_A": 1.826, "bader_charge_e": 2.58}, "Hf": {"coordination": 6.4, "bond_A": 2.121, "bader_charge_e": 2.73}, "O": {"coordination": 3.1, "bond_A": 2.075, "bader_charge_e": -1.4}}, "rms_shift_from_the_pure_phase_A": 0.36, "share_of_Hf_and_Zr_with_eight_bonds_of_those_that_vacancies_allow": 0.48}, "r²SCAN": {"a_b_c_A": [5.221, 5.029, 5.048]}, "PBEsol": {"a_b_c_A": [5.189, 5.017, 5.038]}, "LDA": {"a_b_c_A": [5.109, 4.97, 4.998]}, "gap_eV": {"r²SCAN+rVV10": 4.83, "r²SCAN": 4.9, "PBEsol": 4.31, "LDA": 4.16, "HSE06": 5.99}, "last_filled_and_first_empty_levels'_shifts_from_the_polar_phase_eV": {"HSE06": [-0.07, 0.37]}, "lowest_sites_found": [{"what": "anion vacancy", "bonded_sites": ["Al", "Al", "Al", "Al"], "nearest_dopant_A": 2.1, "nearest_vacancy_A": 4.4}, {"what": "anion vacancy", "bonded_sites": ["Al", "Hf", "Hf", "Hf"], "nearest_dopant_A": 2.1, "nearest_vacancy_A": 4.4}]}, "non-polar orthorhombic (Pbcn)": {"search": "PET-MAD relaxed 243 starts, of which 198 kept this phase, and r²SCAN+rVV10 refined 4.", "r²SCAN+rVV10": {"a_b_c_A": [5.608, 4.88, 5.135], "volume_per_cation_site_A3": 35.13, "by_element": {"Al": {"coordination": 4.5, "bond_A": 1.851, "bader_charge_e": 2.58}, "Hf": {"coordination": 5.8, "bond_A": 2.078, "bader_charge_e": 2.73}, "O": {"coordination": 2.8, "bond_A": 2.043, "bader_charge_e": -1.4}}}, "r²SCAN": {"a_b_c_A": [5.661, 4.871, 5.161]}, "PBEsol": {"a_b_c_A": [5.614, 4.883, 5.135]}, "gap_eV": {"r²SCAN+rVV10": 4.48, "r²SCAN": 4.53, "PBEsol": 4.04, "HSE06": 5.71}, "last_filled_and_first_empty_levels'_shifts_from_the_polar_phase_eV": {"HSE06": [-0.13, 0.04]}, "lowest_sites_found": [{"what": "anion vacancy", "bonded_sites": ["Al", "Al", "Al"], "nearest_dopant_A": 2.0, "nearest_vacancy_A": 2.8}, {"what": "anion vacancy", "bonded_sites": ["Al", "Al", "Hf"], "nearest_dopant_A": 2.0, "nearest_vacancy_A": 2.8}]}}, "r²SCAN+rVV10_structure_of_the_polar_phase": {"cell_A": [[10.458, 0.0, 0.0], [0.0, 9.946, 0.0], [0.0, 0.0, 10.046]], "fractional_positions": {"Al": "0.0186 0.9750 0.0343; 0.9781 0.2479 0.2546; 0.2273 0.9848 0.2812; 0.3082 0.2757 0.9927", "Hf": "0.0131 0.0157 0.4870; 0.9663 0.2478 0.7336; 0.0247 0.5015 0.0037; 0.0146 0.5058 0.5015; 0.9863 0.7395 0.2520; 0.9840 0.7467 0.7541; 0.2269 0.0072 0.7461; 0.2623 0.2366 0.4841; 0.2305 0.5020 0.2484; 0.2362 0.5066 0.7546; 0.2617 0.7589 0.0056; 0.2636 0.7369 0.5027; 0.5234 0.0055 0.0057; 0.5107 0.0110 0.4924; 0.4831 0.2401 0.2380; 0.4716 0.2440 0.7405; 0.5186 0.5181 0.0004; 0.5126 0.5048 0.4986; 0.4803 0.7426 0.2543; 0.4811 0.7449 0.7481; 0.7353 0.0017 0.2550; 0.7253 0.0129 0.7440; 0.7860 0.2446 0.0040; 0.7631 0.2397 0.4844; 0.7368 0.5077 0.2470; 0.7328 0.5107 0.7505; 0.7716 0.7433 0.9976; 0.7650 0.7400 0.5033", "O": "0.1178 0.1418 0.3428; 0.1242 0.1521 0.6237; 0.0680 0.3949 0.1803; 0.1812 0.4096 0.4266; 0.0658 0.4144 0.6822; 0.1915 0.4016 0.9318; 0.1358 0.6441 0.1298; 0.1150 0.6465 0.3795; 0.1331 0.6465 0.6307; 0.1174 0.6498 0.8823; 0.0806 0.9133 0.1906; 0.1839 0.9135 0.4404; 0.0590 0.9178 0.6786; 0.1660 0.9409 0.9367; 0.3971 0.1361 0.0859; 0.3604 0.0945 0.3511; 0.3748 0.1026 0.6137; 0.3052 0.1583 0.8532; 0.3217 0.3488 0.1627; 0.4299 0.3340 0.4173; 0.3171 0.3518 0.6551; 0.4399 0.3586 0.9126; 0.3843 0.6185 0.1226; 0.3643 0.6010 0.3741; 0.3843 0.6090 0.6253; 0.3634 0.6192 0.8780; 0.3170 0.8578 0.1858; 0.4313 0.8360 0.4343; 0.3110 0.8405 0.6825; 0.4185 0.8612 0.9199; 0.6572 0.1351 0.1180; 0.6143 0.1444 0.3655; 0.6268 0.1504 0.6150; 0.5917 0.1352 0.8649; 0.5714 0.4088 0.1734; 0.6807 0.4109 0.4250; 0.5669 0.4102 0.6768; 0.6917 0.4095 0.9308; 0.6383 0.6492 0.1260; 0.6153 0.6445 0.3752; 0.6314 0.6446 0.6247; 0.6152 0.6480 0.8740; 0.5677 0.9098 0.1830; 0.6826 0.9117 0.4308; 0.5607 0.9119 0.6714; 0.6833 0.9071 0.9240; 0.9493 0.1280 0.1000; 0.8708 0.1115 0.3533; 0.8732 0.1028 0.6078; 0.8552 0.1195 0.8571; 0.8267 0.3352 0.1851; 0.9381 0.3348 0.4266; 0.8150 0.3457 0.6632; 0.9408 0.3452 0.9130; 0.8878 0.6034 0.1254; 0.8663 0.6062 0.3751; 0.8834 0.6083 0.6253; 0.8675 0.6093 0.8744; 0.8265 0.8464 0.1751; 0.9302 0.8442 0.4282; 0.8126 0.8398 0.6840; 0.9370 0.8473 0.9409"}}, "notes_on_the_results": {"doubts": ["The cell that is listed as tetragonal is so only on average. It has distorted with the cell's own period, and only 48% of the Hf and Zr that could have eight bonds keep them. An undistorted tetragonal phase would lie higher.", "In LDA, the Pbcn phase relaxed to a structure nearer to the polar phase. It ended 0.18 Å rms from the pure polar phase, with 0 atoms over 0.7 Å from its sites, and 15% of the way to the Pbcn phase."]}, "run_times": ["one phase's search with PET-MAD, and its r²SCAN+rVV10 relaxations in our DFT code, 10 runs (94 atoms): 674 to 3,478 s each on 8 vCPUs (AMD EPYC, Intel Xeon).", "tighter r²SCAN+rVV10 relaxations of the phases in our DFT code, 5 runs (94 atoms): 81 to 206 s each on 8 vCPUs (Intel Xeon).", "r²SCAN+rVV10 single points in our DFT code, with a search for lower electronic states and Bader charges (94 atoms): 2,133 s on 8 vCPUs (AMD EPYC).", "the phases, bands and saddle relaxed again in r²SCAN, in our DFT code, with steps from PET-MAD (94 atoms): 7,507 s on 8 vCPUs (Intel Xeon).", "tighter r²SCAN relaxations of the phases in our DFT code (94 atoms): 307 s on 8 vCPUs (AMD EPYC).", "r²SCAN single points in our DFT code, with a search for lower electronic states (94 atoms): 1,854 s on 8 vCPUs (Intel Xeon).", "the phases, bands and saddle relaxed again in PBEsol, in our DFT code, with steps from PET-MAD (94 atoms): 4,333 s on 8 vCPUs (Intel Xeon).", "tighter PBEsol relaxations of the phases in our DFT code (94 atoms): 327 s on 8 vCPUs (Intel Xeon).", "PBEsol single points in our DFT code, with a search for lower electronic states (94 atoms): 349 s on 8 vCPUs (Intel Xeon).", "the phases, bands and saddle relaxed again in LDA, in our DFT code, with steps from PET-MAD (94 atoms): 3,467 s on 8 vCPUs (AMD EPYC).", "tighter LDA relaxations of the phases in our DFT code (94 atoms): 222 s on 8 vCPUs (Intel Xeon).", "LDA single points in our DFT code, with a search for lower electronic states (94 atoms): 296 s on 8 vCPUs (Intel Xeon).", "HSE06 single points in our DFT code, with a search for lower electronic states (94 atoms): 5,865 s on 16 vCPUs (Intel Xeon).", "HSE06 single points in our DFT code, with a search for lower electronic states (94 atoms): 13 s on one H100."]}